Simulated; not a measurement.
{"formula": "Cu3Si2", "space_group": "R-3m", "property": "relaxed structure and formation energy", "method": {"name": "r²SCAN", "program": "dft", "known_error": "On alloys and other crystals with few anions or none in our tests, it missed measured formation enthalpies by 0.05 eV per atom and volumes by 1.5% on average. Its competing phases and elements may have used one too. Put on one zero, their energies agreed within 0.13 meV per atom in nine of ten, but about one magnetic run in fifty ended in another state."}, "notes": ["A learned potential took the relaxation's first steps, and DFT finished it. No distortion of lower symmetry was looked for, except any that an order of spins or orbitals brings, so the crystal may be unstable against one.", "The hull is built from a list of measured and predicted phases of these elements, in the same method. Most of those were relaxed by a learned potential and then loosely by DFT, which in a few left the potential's cell as it was.", "In our tests the cohesive energies of 22 transition metals missed by 0.4 eV per atom on average, and a compound carries its elements' errors in proportion.", "The states at the Fermi level are averaged over about 0.1 eV.", "A label such as Cu1 counts that element's sites, in the structure's order.", "The formation energy is relative to fcc Cu and diamond Si.", "Our list of phases has no other structure of this formula, so none was compared."], "structure": {"cell": {"a": 2.68, "c": 29.414}, "sites": [["Cu", "3a", 0, 0, 0], ["Cu", "6c", 0, 0, 0.2012], ["Si", "6c", 0, 0, 0.4006]], "relaxed_in": "r²SCAN", "before_relaxation": {"source": "a calculated one from the Alexandria database", "space_group": "R-3m", "cell": {"a": 2.712, "c": 29.755}, "sites": [["Cu", "3a", 0, 0, 0], ["Cu", "6c", 0, 0, 0.2012], ["Si", "6c", 0, 0, 0.4005]]}}, "values": {"formation_energy_eV_per_atom": 0.124, "energy_above_hull_meV_per_atom": 184, "cohesive_energy_eV_per_atom": 4.08, "band_gap_eV": 0.0, "states_at_fermi_level_per_eV_per_atom": 0.26, "unenhanced_sommerfeld_coefficient_mJ_per_K2_per_mol_of_atoms": 0.62, "density_g_per_cm3": 6.72, "volume_Å3_per_atom": 12.2, "magnetic_order": "none", "dimensions_of_bonding": 3, "is_polar": false, "nearest_neighbours_Å": {"Cu–Si": 2.46}, "neighbours": {"Cu1": "6 Si at 2.51 Å and 6 Cu at 2.68 Å [cuboctahedron]", "Cu2": "3 Si at 2.46 Å and 9 Cu (3 at 2.55 and 6 at 2.68 Å) [cuboctahedron]", "Si": "6 Cu (3 at 2.46 and 3 at 2.51 Å) and 6 Si at 2.68 Å [cuboctahedron]"}, "lowest_mixture_of_other_formulas": [{"formula": "Cu4Si", "space_group": "P2_13", "share_of_atoms": 0.75, "formation_energy_eV_per_atom": -0.081, "structure_is_from": "our own calculations"}, {"formula": "Si", "share_of_atoms": 0.25}], "energy_above_that_mixture_meV_per_atom": 184}, "notes_on_the_results": {"notes": ["No lower state came from starting with parallel spins."]}, "run_times": {"relaxation_and_ground_state": ["The learned potential PET-MAD, first guess at the structure, which DFT may not use (5 atoms): 9 s on 4 vCPUs (Intel Xeon).", "r²SCAN single point, 5 runs (5 atoms): from 4 s (169 k-points, spin-polarised) to 22 s (1,600 k-points) on 4 vCPUs, summing to 49 s.", "r²SCAN relaxation, 2 runs (5 atoms, 5 steps): 9 s (1,600 k-points) and 12 s (675 k-points) on 4 vCPUs (Intel Xeon).", "r²SCAN single point with band energies (5 atoms, 1,024 k-points, bands at 338 k-points): 11 s on 4 vCPUs (Intel Xeon 6975P-C).", "Together these used 6.0 vCPU-minutes."]}}